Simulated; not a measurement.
{"formula": "Tl5Al3Se8", "space_group": "P-42m", "property": "Bader charges", "method": {"name": "r²SCAN+rVV10, with Bader's analysis of the density", "program": "our DFT code", "known_error": "In our tests on over 100 crystals, our DFT code's and VASP's mean charges of an element differed by 0.01 e in the median, and by about 0.3 e at most, in perchlorates, where our DFT code's match a calculation with all the electrons."}, "notes": ["Sites are numbered by element in the order of the structure's list, and are given only where an element's atoms differ by 0.05 e or more.", "A Bader charge is not an oxidation state: in a salt it's usually smaller, and in an alloy it also counts how the atoms share the space.", "Our own script averages the atoms' charges, and gives any maximum of the density on a bond between two like atoms of a non-metal or metalloid to those atoms.", "The values leave out spin–orbit coupling.", "The remaining notes are on the crystal's structure and ground state.", "Without spin–orbit coupling, a narrow gap in r²SCAN+rVV10 of a compound of Sb, Te, Hg or Tl can be too wide as well as too narrow.", "With spin–orbit coupling a gap in r²SCAN+rVV10 is usually too narrow, so it needn't be nearer the real one than the gap without."], "values": {"mean_charges_e": {"Tl": 0.61, "Al": 2.21, "Se": -1.21}, "charges_of_unlike_sites_e": {"Tl1": 0.72, "Tl2": 0.59, "Tl3": 0.57, "Se1": -1.02, "Se2": -1.39}, "mean_basin_volumes_Å3": {"Tl": 26.5, "Al": 6.4, "Se": 34.1}}, "structure": {"cell": {"a": 8.072, "c": 6.521}, "sites": [["Tl", "1a", 0, 0, 0], ["Tl", "2e", 0.5, 0, 0], ["Tl", "2f", 0.5, 0, 0.5], ["Al", "1b", 0.5, 0.5, 0.5], ["Al", "1c", 0, 0, 0.5], ["Al", "1d", 0.5, 0.5, 0], ["Se", "4n", 0.1699, 0.1699, 0.2781], ["Se", "4n", 0.3423, 0.3423, 0.7513]], "relaxed_in": "r²SCAN+rVV10", "starting_structure": "a calculated one, made by putting other elements into a structure from the Materials Project or the Crystallography Open Database and relaxing it with the learned potential PET-OMat"}, "ground_state": {"method": "r²SCAN+rVV10", "program": "our DFT code", "energy_above_hull_meV_per_atom": 12, "magnetic_order": "none"}, "run_times": {"this_property": ["Our DFT code, r²SCAN+rVV10 single point with Bader charges (16 atoms, 96 k-points): 59 s on 4 vCPUs (Intel Xeon)."]}}